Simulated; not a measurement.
{"formula": "CsCdF3", "space_group": "Pm-3m", "property": "Bader charges", "method": {"name": "r²SCAN, with Bader's analysis of the density", "program": "our DFT code", "known_error": "In our tests on over 100 crystals, our DFT code's and VASP's mean charges of an element differed by 0.01 e in the median, and by about 0.3 e at most, in perchlorates, where our DFT code's match a calculation with all the electrons."}, "notes": ["A Bader charge is not an oxidation state: in a salt it's usually smaller, and in an alloy it also counts how the atoms share the space.", "Our own script averages the atoms' charges, and gives any maximum of the density on a bond between two like atoms of a non-metal or metalloid to those atoms.", "The remaining notes are on the crystal's structure and ground state.", "The gap of a halide in r²SCAN is typically 25 to 35% too narrow, by our tests."], "values": {"mean_charges_e": {"Cs": 0.92, "Cd": 1.5, "F": -0.8}, "mean_basin_volumes_Å3": {"Cs": 31.6, "Cd": 13.9, "F": 14.7}}, "structure": {"cell": {"a": 4.476}, "sites": [["Cs", "1a", 0, 0, 0], ["Cd", "1b", 0.5, 0.5, 0.5], ["F", "3c", 0, 0.5, 0.5]], "relaxed_in": "r²SCAN", "starting_structure": "a calculated one from the Materials Project"}, "ground_state": {"method": "r²SCAN", "program": "our DFT code", "energy_above_hull_meV_per_atom": 0, "magnetic_order": "none"}, "run_times": {"this_property": ["Our DFT code, r²SCAN single point with Bader charges (5 atoms, 500 k-points): 3 s on 4 vCPUs (AMD EPYC)."]}}